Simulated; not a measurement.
{"formula": "Sr2HIO6", "space_group": "P1", "property": "electric field gradients and quadrupole couplings", "method": {"name": "r²SCAN", "program": "dft", "known_error": "In our tests on 74 crystals, 83 quadrupole couplings of various elements lay typically 10% from the measured ones, and within 25% four times in five, though small ones can be far off."}, "notes": ["The gradients are for atoms at rest. Vzz is the tensor's principal value of largest size. A coupling is the size of eQVzz/h, for the isotope's tabulated quadrupole moment Q (Stone, IAEA, INDC(NDS)-0833, 2021). A site's number counts its element's sites in the structure's order.", "Spin–orbit coupling is left out, which can move the gradients at and beside I. In our tests it moved some heavy elements' by next to nothing, and Bi's in Bi₂Se₃ by over half.", "Our tests had no ²H. Where water or a CH₃, NH₃ or NH₄ group turns, a measured coupling is an average, and can be far smaller.", "The remaining notes are on the crystal's structure and ground state.", "The gap in r²SCAN is typically 20 to 30% too narrow, by our tests."], "values": {"sites": {"Sr1": {"Vzz_1e21_V_per_m2": -3.09, "asymmetry": 0.58, "isotope": "87Sr", "quadrupole_coupling_size_MHz": 22.8, "highest_NQR_line_MHz": 3.69}, "Sr2": {"Vzz_1e21_V_per_m2": -4.98, "asymmetry": 0.66, "isotope": "87Sr", "quadrupole_coupling_size_MHz": 36.7, "highest_NQR_line_MHz": 5.9}, "H": {"Vzz_1e21_V_per_m2": 3.73, "asymmetry": 0.04, "isotope": "2H", "quadrupole_coupling_size_MHz": 0.257, "highest_NQR_line_MHz": 0.196}, "I": {"Vzz_1e21_V_per_m2": 10.9, "asymmetry": 0.23, "Vzz_axis": "towards a neighbouring O", "isotope": "127I", "quadrupole_coupling_size_MHz": 181, "highest_NQR_line_MHz": 53.7}, "O1": {"Vzz_1e21_V_per_m2": 13.7, "asymmetry": 0.06, "isotope": "17O", "quadrupole_coupling_size_MHz": 8.48, "highest_NQR_line_MHz": 2.54}, "O2": {"Vzz_1e21_V_per_m2": 11.7, "asymmetry": 0.79, "isotope": "17O", "quadrupole_coupling_size_MHz": 7.26, "highest_NQR_line_MHz": 1.99}, "O3": {"Vzz_1e21_V_per_m2": 13.7, "asymmetry": 0.09, "isotope": "17O", "quadrupole_coupling_size_MHz": 8.49, "highest_NQR_line_MHz": 2.54}, "O4": {"Vzz_1e21_V_per_m2": 13.8, "asymmetry": 0.09, "isotope": "17O", "quadrupole_coupling_size_MHz": 8.57, "highest_NQR_line_MHz": 2.57}, "O5": {"Vzz_1e21_V_per_m2": 14.7, "asymmetry": 0.09, "isotope": "17O", "quadrupole_coupling_size_MHz": 9.1, "highest_NQR_line_MHz": 2.73}, "O6": {"Vzz_1e21_V_per_m2": 14.2, "asymmetry": 0.08, "isotope": "17O", "quadrupole_coupling_size_MHz": 8.79, "highest_NQR_line_MHz": 2.63}}}, "structure": {"cell": {"a": 5.353, "b": 5.74, "c": 5.742, "alpha": 61.59, "beta": 64.72, "gamma": 61.97}, "sites": [["Sr", "1a", 0, 0, 0], ["Sr", "1a", 0.4774, 0.5414, 0.5203], ["H", "1a", 0.8507, 0.5566, 0.9596], ["I", "1a", 0.2387, 0.268, 0.2614], ["O", "1a", 0.0173, 0.5524, 0.4136], ["O", "1a", 0.0473, 0.5478, 0.9332], ["O", "1a", 0.4044, 0.0325, 0.549], ["O", "1a", 0.449, 0.0098, 0.0765], ["O", "1a", 0.518, 0.4483, 0.0382], ["O", "1a", 0.9284, 0.1371, 0.4152]], "relaxed_in": "r²SCAN", "starting_structure": "a calculated one from the Alexandria database"}, "ground_state": {"method": "r²SCAN", "program": "dft", "energy_above_hull_meV_per_atom": 19, "magnetic_order": "none"}, "notes_on_the_results": {"notes": ["By Löwdin's projections, I's p orbital along the axis of Vzz holds 0.85 electrons, and the two across it 0.83 each on average. These counts move charge from anions to cations, so they compare only between sites with like neighbours, and to about 0.03 electron. In our tests an imbalance of under 0.2 electron followed the gradient poorly."]}, "run_times": {"this_property": ["r²SCAN single point with electric field gradients (10 atoms, 7×7×7 k-mesh): 16 s on 16 vCPUs (Intel Xeon).", "r²SCAN single point (10 atoms, 7×7×7 k-mesh): 10 s on 16 vCPUs (AMD EPYC).", "Together these used 6.9 vCPU-minutes."]}}